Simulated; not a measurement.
{"formula": "CaLa4Al2", "space_group": "R-3m", "property": "optical response and colour of a metal", "method": {"name": "r²SCAN", "program": "dft", "known_error": "In our tests on 21 metals, its reflectance near 633 nm missed the measured one by 4 percentage points in the median, but by 19 to 28 in copper, TiN and AuAl₂, and in an earlier test by 38 in VN."}, "notes": ["The spectrum is that of independent particles, without local fields or spin–orbit coupling. The free electrons' damping isn't calculated, but taken as 0.1 eV. The transitions between bands are smeared by 0.1 eV, and their lifetimes, which would smooth peaks and dips, are left out.", "A reflectance is a flat surface's at normal incidence, and the colour is that of its mirror reflection in daylight. They and ε are means over polarisations. The film is free-standing and has that mean ε, and the sunlight is AM1.5G. The sphere is far smaller than the wavelength, and a value for a range is a mean over photon energy.", "r²SCAN misplaces the f levels of La, so the transitions from or to them are unreliable.", "The lowest plasmon is taken as the first energy at which ε₁ rises through zero with an ε₂ under 2, or under 5 if that zero is sharp. The strongest peak of energy loss can lie far higher. Over 8 eV ε₁ often grazes zero, so the plasmon can be many eV wide, and another zero could have counted. Its energy hasn't been tested against measurement."], "values": {"unscreened_plasma_energy_of_free_electrons_eV": 2.54, "least_unscreened_plasma_energy_over_polarisations_eV": 2.34, "polarisation_of_plasmon_and_onset": "across c", "lowest_plasmon_eV": 11.21, "interband_onset_eV": null, "reflectance_percent": {"450 nm": 60, "550 nm": 60, "633 nm": 60, "650 nm": 59}, "permittivity_at_633_nm": {"ε1": -4.3, "ε2": 24}, "interband_ε2": {"0.5 eV": 46, "0.75 eV": 37, "1 eV": 31, "1.25 eV": 31, "1.5 eV": 30, "2 eV": 23, "3 eV": 9.6, "5 eV": 5.2}, "plasmonic_quality_−ε1/ε2_at_633_nm": 0.18, "colour_CIELAB": {"L*": 82, "a*": 0, "b*": 0, "C*": 0}, "sunlight_absorbed_by_an_opaque_piece_percent": 40, "daylight_through_a_10_nm_film_percent": 22, "width_of_hyperbolic_range_eV": 0.0, "absorption_of_a_small_sphere_in_water_um2_per_um3": {"400 to 700 nm": 18, "700 to 1350 nm": 4.7}, "mean_interband_ε2_from_800_to_2500_nm": 35}, "structure": {"cell": {"a": 5.443, "c": 26.032}, "sites": [["Ca", "3a", 0, 0, 0], ["La", "6c", 0, 0, 0.1444], ["La", "6c", 0, 0, 0.3976], ["Al", "6c", 0, 0, 0.2674]], "relaxed_in": "r²SCAN", "starting_structure": "a calculated one from the Alexandria database"}, "ground_state": {"method": "r²SCAN", "program": "dft", "energy_above_hull_meV_per_atom": 67, "magnetic_order": "none"}, "notes_on_the_results": {"notes": ["The free electrons' plasma energy is 2.54 eV (2.6 across c and 2.3 along c). The plasmon is given for light polarised across c, where the crystal conducts best. That polarisation's ε₁ first rises through zero at 0.50 eV, but with an ε₂ of 50 that is too damped to count as a plasmon. The lowest zero that is sharp, or has little loss, is the plasmon at 11.21 eV.", "For light polarised across c, the ε₂ of the transitions between bands is already over 1 at 0.3 eV, the lowest energy that is looked at, so no onset is given. A clear window, in which it stays under 1 just above the plasmon, is looked for only where the plasmon lies under 5 eV.", "At 633 nm, depending on the polarisation, it reflects 62% across c and 57% along c, a contrast of 5 points.", "The absorption of a small sphere of it in water has no strong, clear peak between 0.5 and 5 eV, but rises to 100 μm² per μm³ by 5 eV. The sphere's plasmon needs ε₁ near −3.5 and a small ε₂.", "From 3.97 eV to 4.30 eV, ε₁ is negative for one polarisation and positive for another, and that is the widest of several such stretches. But to count as hyperbolic it has to be larger in size than ε₂ in both, and no such range is 0.05 eV wide. Within that stretch it comes nearest at 4.16 eV, where ε is −3.2 + 5.5i across c and 0.49 + 6.8i along c."]}, "run_times": {"this_property": ["r²SCAN single point with independent-particle optics (7 atoms, 256 k-points, 144 bands, k·p interpolation between the k-points): 71 s on 4 vCPUs (AMD EPYC)."]}}